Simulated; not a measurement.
{"material": "amorphous SiO₂/largely crystalline HfO₂ with an oxide layer of 50% Li and 50% U", "family": "dipole layers between amorphous silica and largely crystalline hafnia", "design": {"dopant": "Li", "codopant": "U", "share": 50}, "added_cations_1e14_per_cm2": {"Li": 3.63, "U": 3.63}, "method": "Learned potentials made this structure. NEP89 quenched the two films, and PET-MAD relaxed them, and then, with every mass set to 25 u, melted the middle of the stack at 5000 K, held it at 3200 K for 4.5 ps, cooled it to 1400 K in 9 ps and then to 100 K, and relaxed it. r²SCAN at 500 eV (PAW, Γ point, dipole correction) then relaxed it for up to 12 steps, towards 0.12 eV/Å. Atoms tagged 0 stayed where the potentials put them, and those tagged 2 moved as one body. The undoped stacks' and crystalline oxides' values were calculated beforehand in the DFT code, with the same PAW files. A threshold shift is the vacuum step of a blank, which is the same stack with a layer of HfO₂, less this stack's.", "check_against_measurements": "This method missed its check: for six elements, differences between mean shifts were 0.32 V off, where 0.25 was allowed and predicting no change gives 0.44. That supports a large change's direction, and not its size. The other quantities are unchecked. No measured shift was compared for Li. No measured shift was compared for U.", "limits": "There is no silicon channel, gate metal or fixed charge, and the layer was put at the interface by hand. The potentials have no explicit long-range electrostatics. PET-MAD's energies favour large dipoles more than r²SCAN's do, so it probably exaggerates differences between layers. The slab's free faces can set its gap. The melt's height is fixed by an assumed volume for each oxide, which the added thickness mostly repeats.", "note": "This is one small glass. Its step scatters from glass to glass by 0.6 to 1.2 V, depending on the layer, so only the mean of many is a prediction. A state's shares are as the DFT code divides it among the atoms, and another division would give other shares.", "zero_of_the_shifts": "The blank only adds HfO₂ to HfO₂, which should shift nothing, yet its vacuum step lies 0.26 ± 0.05 V from that of the stack with no layer, for an unknown cause. So the zero of these shifts is unsure by about that much, and those from the blank were mostly more negative than the measured ones.", "threshold_shift_of_all_cells_V": {"mean": -0.603, "standard_error": 0.077, "cells": 122, "mean_from_the_stack_with_no_layer": -0.338}, "r2SCAN": {"vacuum_step_hafnia_less_silica_eV": -1.148, "slab_gap_eV": 1.407, "highest_filled_state_shares": {"O": 0.93, "Si": 0.04, "Hf": 0.0, "Li": 0.03, "U": 0.01}, "lowest_empty_state_shares": {"O": 0.09, "Si": 0.0, "Hf": 0.0, "Li": 0.0, "U": 0.9}, "threshold_shift_V": -0.28, "largest_force_left_eV_per_angstrom": 0.259, "dopants": {"Li": {"effective_coordination_number": 2.84, "oxygen_bond_angstrom": 1.926, "share_of_its_oxygens_on_Si": 0.45, "share_of_its_oxygens_on_Hf": 0.36}, "U": {"effective_coordination_number": 4.16, "oxygen_bond_angstrom": 2.0, "share_of_its_oxygens_on_Si": 0.3, "share_of_its_oxygens_on_Hf": 0.55}}, "Si_O_Si_bridges": 43, "oxygens_on_one_Si": 10, "O_O_bonds": 0}, "structure_from_the_learned_potentials": {"cell_angstrom": [10.5, 10.5, 29.0], "elements": "O Si Si Si O O O Si O O O Si Si O Si O Si Si Si O Si O O Si O O O Si Si O O O O O Si O O Si O O Si O O O O Si O O Si O O O O Si O Si O O O Si Si O O Si O O O O O O O O O O O O O O O Hf O O O Hf O O O Hf O O Hf O Hf O O O O Hf O O O Hf O O Hf O O Hf Hf Hf O O O Hf O Hf O O O O O Hf Hf Hf Hf O O O Hf Hf O O Hf O O O Hf Hf Hf O Hf O O O Li U O O O U O O Li O O O O U O Li U O O O O Li", "tags": "0011110000011011100100011010011000111010011111001101010011111000110111101221211111121212122121112112222112212112212122121212211112221222112122211111111111111111111111", "positions_angstrom": [[3.377, 3.662, 5.934], [4.443, 4.417, 6.918], [7.035, 6.446, 9.118], [5.299, 8.184, 12.247], [6.866, 5.956, 16.053], [2.808, 5.017, 13.486], [4.053, 10.207, 8.383], [3.452, 9.07, 7.38], [10.32, 10.194, 5.748], [0.429, 7.787, 7.031], [9.6, 4.135, 7.246], [5.867, 10.467, 14.457], [4.688, 10.233, 9.915], [0.727, 4.237, 5.29], [2.814, 4.584, 15.082], [3.566, 0.516, 10.747], [0.219, 6.923, 11.223], [1.226, 7.245, 8.379], [0.24, 4.218, 8.364], [5.587, 10.013, 16.027], [5.361, 7.169, 6.862], [0.87, 9.965, 8.203], [9.397, 2.346, 5.257], [8.064, 7.974, 11.432], [0.877, 0.978, 10.129], [4.699, 8.564, 6.476], [7.555, 1.499, 11.682], [9.644, 3.925, 5.659], [10.428, 0.563, 8.878], [2.001, 1.632, 12.488], [8.93, 0.341, 9.535], [4.219, 6.012, 6.795], [7.773, 5.666, 7.89], [6.551, 6.678, 5.87], [2.228, 1.453, 10.936], [5.226, 3.286, 10.673], [10.321, 3.476, 9.719], [0.819, 9.331, 6.702], [5.346, 9.263, 13.476], [2.749, 7.837, 8.218], [1.814, 3.294, 6.137], [8.09, 7.354, 9.925], [4.21, 7.037, 12.528], [4.272, 7.454, 15.488], [1.806, 3.251, 15.196], [3.011, 5.994, 12.214], [6.019, 4.172, 6.525], [0.948, 5.666, 8.476], [7.63, 0.335, 10.49], [6.19, 0.394, 9.743], [9.992, 1.498, 7.624], [9.548, 7.738, 12.03], [1.41, 1.772, 5.726], [3.833, 3.86, 10.028], [2.364, 9.515, 6.252], [7.235, 5.285, 6.38], [6.766, 7.428, 12.245], [2.633, 2.844, 10.212], [0.567, 7.688, 9.818], [9.47, 3.965, 11.011], [6.483, 4.245, 11.039], [4.112, 3.984, 8.443], [5.928, 7.349, 8.39], [10.37, 1.303, 6.043], [6.181, 5.61, 10.212], [9.52, 3.158, 12.406], [1.483, 3.366, 7.735], [7.773, 9.544, 11.414], [4.966, 8.874, 10.799], [7.945, 3.876, 10.441], [3.393, 5.208, 10.838], [8.346, 4.826, 5.264], [1.796, 10.018, 16.418], [3.427, 5.402, 21.926], [10.425, 0.151, 21.923], [1.593, 4.133, 19.859], [6.925, 7.93, 21.735], [5.132, 1.481, 20.067], [8.801, 1.446, 20.072], [3.61, 7.836, 19.435], [5.205, 6.854, 20.21], [4.304, 4.314, 15.534], [3.445, 1.784, 18.021], [10.426, 3.928, 23.311], [8.602, 9.097, 19.986], [8.674, 2.634, 23.683], [8.688, 3.912, 19.401], [1.676, 1.265, 22.205], [7.845, 7.689, 17.685], [5.175, 7.887, 23.691], [3.427, 3.927, 23.308], [10.185, 9.989, 13.323], [5.178, 1.264, 22.205], [1.613, 1.514, 20.018], [1.697, 6.921, 19.986], [7.347, 3.208, 15.049], [3.424, 2.676, 21.722], [8.463, 0.067, 18.692], [9.7, 1.7, 14.807], [1.68, 5.075, 23.742], [3.426, 0.149, 21.919], [8.676, 6.52, 22.222], [1.675, 2.634, 23.676], [9.568, 4.844, 15.478], [1.591, 5.535, 18.237], [8.676, 10.331, 23.739], [10.427, 5.404, 21.93], [6.952, 7.796, 19.566], [10.425, 9.184, 23.318], [0.05, 3.076, 16.03], [2.488, 7.531, 17.703], [5.176, 2.633, 23.677], [10.418, 2.68, 21.724], [6.006, 7.878, 16.254], [5.176, 5.074, 23.741], [10.21, 7.861, 19.639], [10.417, 7.931, 21.736], [8.673, 7.888, 23.697], [8.867, 10.154, 16.714], [6.925, 2.678, 21.723], [1.615, 6.787, 12.0], [8.675, 1.267, 22.208], [7.035, 2.922, 19.641], [5.178, 6.516, 22.219], [6.927, 3.926, 23.31], [8.591, 6.65, 20.132], [3.512, 9.779, 18.963], [5.418, 3.932, 19.309], [5.128, 0.551, 18.306], [3.426, 9.183, 23.314], [6.928, 5.403, 21.927], [1.677, 10.33, 23.736], [10.464, 2.947, 19.504], [5.175, 10.329, 23.737], [1.673, 7.888, 23.689], [8.678, 5.076, 23.743], [1.71, 0.382, 18.249], [3.501, 3.182, 19.545], [6.926, 9.182, 23.317], [3.39, 4.802, 18.283], [1.676, 6.517, 22.219], [6.927, 0.149, 21.923], [3.424, 7.927, 21.734], [6.536, 9.752, 18.977], [0.333, 1.915, 13.103], [7.565, 2.357, 13.478], [6.961, 1.575, 18.093], [1.971, 5.702, 15.981], [5.367, 1.417, 13.964], [9.503, 9.894, 14.963], [0.284, 4.107, 17.738], [2.15, 8.536, 14.038], [4.922, 4.702, 17.282], [7.494, 0.197, 14.255], [10.02, 5.47, 11.145], [0.095, 1.673, 17.738], [10.429, 7.94, 15.613], [8.877, 6.552, 16.273], [5.23, 7.766, 18.056], [3.467, 1.833, 13.608], [2.26, 8.016, 15.749], [0.253, 9.635, 18.849], [7.913, 8.142, 15.161], [6.612, 4.189, 12.661], [10.315, 6.706, 17.973], [5.919, 4.747, 14.726]]}, "structure_after_r2SCAN": {"cell_angstrom": [10.5, 10.5, 29.0], "elements": "O Si Si Si O O O Si O O O Si Si O Si O Si Si Si O Si O O Si O O O Si Si O O O O O Si O O Si O O Si O O O O Si O O Si O O O O Si O Si O O O Si Si O O Si O O O O O O O O O O O O O O O Hf O O O Hf O O O Hf O O Hf O Hf O O O O Hf O O O Hf O O Hf O O Hf Hf Hf O O O Hf O Hf O O O O O Hf Hf Hf Hf O O O Hf Hf O O Hf O O O Hf Hf Hf O Hf O O O Li U O O O U O O Li O O O O U O Li U O O O O Li", "tags": "0011110000011011100100011010011000111010011111001101010011111000110111101221211111121212122121112112222112212112212122121212211112221222112122211111111111111111111111", "positions_angstrom": [[3.377, 3.662, 5.934], [4.443, 4.417, 6.918], [7.054, 6.476, 9.105], [5.321, 8.238, 12.171], [6.983, 6.111, 15.586], [2.894, 4.991, 13.253], [4.053, 10.207, 8.383], [3.452, 9.07, 7.38], [10.32, 10.194, 5.748], [0.429, 7.787, 7.031], [9.6, 4.135, 7.246], [5.965, 10.59, 14.288], [4.709, 10.298, 9.881], [0.727, 4.237, 5.29], [2.907, 4.67, 14.87], [3.606, 0.609, 10.708], [0.198, 6.975, 11.205], [1.226, 7.245, 8.379], [0.24, 4.218, 8.364], [5.652, 10.164, 15.855], [5.361, 7.169, 6.862], [0.87, 9.965, 8.203], [9.397, 2.346, 5.257], [8.062, 8.032, 11.4], [0.896, 1.013, 10.113], [4.699, 8.564, 6.476], [7.585, 1.572, 11.613], [9.644, 3.925, 5.659], [10.428, 0.563, 8.878], [2.015, 1.629, 12.481], [8.944, 0.33, 9.536], [4.219, 6.012, 6.795], [7.773, 5.666, 7.89], [6.551, 6.678, 5.87], [2.247, 1.5, 10.922], [5.18, 3.392, 10.724], [10.316, 3.494, 9.72], [0.819, 9.331, 6.702], [5.437, 9.338, 13.384], [2.749, 7.837, 8.218], [1.814, 3.294, 6.137], [8.103, 7.418, 9.89], [4.2, 7.119, 12.428], [4.331, 7.58, 15.216], [1.916, 3.332, 15.029], [3.015, 6.076, 12.072], [6.019, 4.172, 6.525], [0.948, 5.666, 8.476], [7.632, 0.382, 10.464], [6.205, 0.462, 9.699], [9.992, 1.498, 7.624], [9.545, 7.814, 12.014], [1.41, 1.772, 5.726], [3.807, 3.938, 10.014], [2.364, 9.515, 6.252], [7.235, 5.285, 6.38], [6.773, 7.453, 12.207], [2.601, 2.943, 10.273], [0.557, 7.719, 9.801], [9.452, 4.026, 10.971], [6.482, 4.304, 11.026], [4.112, 3.984, 8.443], [5.928, 7.349, 8.39], [10.37, 1.303, 6.043], [6.203, 5.673, 10.221], [9.539, 3.212, 12.358], [1.483, 3.366, 7.735], [7.734, 9.593, 11.4], [4.992, 8.934, 10.739], [7.93, 3.911, 10.407], [3.36, 5.37, 10.654], [8.346, 4.826, 5.264], [1.541, 10.178, 16.059], [3.52, 5.645, 21.596], [10.518, 0.394, 21.593], [1.66, 4.34, 19.567], [7.018, 8.172, 21.406], [5.214, 1.714, 19.719], [8.859, 1.677, 19.756], [3.669, 8.086, 19.134], [5.282, 7.11, 19.885], [4.407, 4.406, 15.288], [3.525, 1.959, 17.648], [10.519, 4.171, 22.982], [8.79, 9.338, 19.439], [8.768, 2.877, 23.353], [8.742, 4.136, 19.075], [1.769, 1.508, 21.876], [7.826, 7.691, 17.356], [5.268, 8.13, 23.361], [3.52, 4.17, 22.978], [10.272, 10.234, 13.093], [5.271, 1.507, 21.876], [1.753, 1.769, 19.663], [1.81, 7.063, 19.671], [7.361, 3.253, 15.0], [3.518, 2.918, 21.392], [8.446, 0.399, 18.316], [9.718, 1.812, 14.665], [1.773, 5.317, 23.412], [3.519, 0.392, 21.59], [8.769, 6.763, 21.893], [1.768, 2.877, 23.346], [9.593, 4.923, 15.187], [1.684, 5.706, 17.95], [8.769, 10.574, 23.41], [10.52, 5.647, 21.6], [7.045, 8.034, 19.242], [10.518, 9.427, 22.988], [0.127, 3.237, 15.794], [2.589, 7.665, 17.391], [5.269, 2.876, 23.348], [10.512, 2.922, 21.394], [6.09, 7.999, 15.974], [5.27, 5.316, 23.411], [10.352, 8.061, 19.322], [10.51, 8.174, 21.407], [8.766, 8.131, 23.368], [9.159, 10.13, 16.577], [7.018, 2.92, 21.393], [1.584, 6.835, 12.004], [8.768, 1.51, 21.878], [7.074, 3.173, 19.323], [5.271, 6.759, 21.889], [7.02, 4.169, 22.981], [8.68, 6.902, 19.82], [3.647, 9.992, 18.538], [5.47, 4.174, 18.963], [5.199, 0.766, 17.94], [3.519, 9.425, 22.985], [7.021, 5.645, 21.598], [1.77, 10.572, 23.406], [10.514, 3.164, 19.222], [5.268, 10.572, 23.407], [1.766, 8.131, 23.36], [8.771, 5.318, 23.414], [1.812, 0.586, 17.929], [3.542, 3.336, 19.22], [7.019, 9.425, 22.987], [3.413, 4.871, 17.883], [1.769, 6.76, 21.89], [7.02, 0.392, 21.593], [3.517, 8.17, 21.404], [6.612, 9.986, 18.665], [0.274, 1.803, 12.857], [7.64, 2.436, 13.422], [7.021, 1.835, 17.729], [2.048, 5.842, 15.667], [5.463, 1.531, 13.79], [9.758, 10.056, 14.793], [0.341, 4.293, 17.455], [2.353, 8.812, 13.793], [5.014, 4.78, 17.025], [7.598, 0.312, 14.149], [9.969, 5.539, 11.117], [0.086, 1.82, 17.509], [10.565, 7.992, 15.132], [8.974, 6.71, 15.911], [5.295, 7.96, 17.739], [3.438, 2.038, 13.587], [2.356, 8.16, 15.454], [0.844, 9.679, 18.808], [8.064, 8.33, 14.937], [6.668, 4.266, 12.645], [10.395, 6.942, 17.581], [5.996, 4.862, 14.434]]}, "run_times": ["melt and quench of 2 cells with the learned potential PET-MAD, 64 runs (166 atoms): 2,204 to 5,526 s each on 4 vCPUs (AMD EPYC, Intel Xeon).", "r²SCAN relaxation, 127 runs (166 atoms): 460 to 5,782 s each on 16 vCPUs (AMD EPYC, Intel Xeon).", "HSE06 single point, 4 runs (166 atoms): 668 to 1,312 s each on 16 vCPUs (AMD EPYC, Intel Xeon)."]}